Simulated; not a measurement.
{"formula": "Na2ZnGaF8", "space_group": "Cmmm", "property": "magnetic ground state among collinear orders", "method": {"name": "r²SCAN", "program": "dft", "known_error": "On insulators without a U in our tests, it told rightly whether a magnet has a net moment or is an antiferromagnet in 124 of 135, missed measured ordered moments by 0.4 μB on average, and gave an order to 9 of 22 that really have none. Its competing phases and elements may have used any of our builds. Put on one zero, their energies agreed within 0.13 meV per atom in nine of ten, but about one magnetic run in fifty ended in another state."}, "notes": ["The moments are spins alone, and a site's is that within a sphere whose radius is about 0.4 of its atom's shortest bond.", "A label such as F1 counts that element's sites, in the structure's order.", "By the formula's charges, its anions' p bands have holes, which r²SCAN tends to spread too far. A real crystal would probably trap those, on single anions or between two, and so have a wider gap."], "caution": "Some of these results are doubtful; see the notes after them.", "values": {"magnetic_order": "antiferromagnetic", "kind_of_order_is_decided_in_this_method": true, "net_moment_μB_per_formula_unit": 0.0, "site_moments_μB": {"Zn": [0.3, -0.3], "F1": [0.2, -0.2], "F3": [0.06, -0.06]}, "list_of_orders": [{"order": "the ground state's order (spins opposed in half of the Zn–Zn pairs at 4.92 Å and all at 6.19 Å)", "energy_meV_per_magnetic_atom": -2.5}, {"order": "spins opposed in half of the Zn–Zn pairs at 4.92 Å and none at 6.19 Å", "energy_meV_per_magnetic_atom": -2.1}, {"order": "spins opposed in none of the Zn–Zn pairs at 4.92 Å and all at 6.19 Å", "energy_meV_per_magnetic_atom": -0.2}, {"order": "spins opposed in all of the Zn–Zn pairs at 4.92 Å and all at 6.19 Å", "energy_meV_per_magnetic_atom": -0.1}, {"order": "parallel spins", "energy_meV_per_magnetic_atom": 0}]}, "structure": {"cell": {"a": 6.817, "b": 7.102, "c": 6.185}, "sites": [["Na", "4k", 0, 0, 0.2552], ["Zn", "2b", 0.5, 0, 0], ["Ga", "2c", 0.5, 0, 0.5], ["F", "4g", 0.2335, 0, 0], ["F", "4h", 0.2324, 0, 0.5], ["F", "8n", 0, 0.3229, 0.2575]], "relaxed_in": "r²SCAN", "starting_structure": "a calculated one from the Alexandria database"}, "ground_state": {"method": "r²SCAN", "program": "dft", "energy_above_hull_meV_per_atom": 50}, "notes_on_the_results": {"notes": ["By their coarse meshes of k-points, the list's energies can be several meV off.", "Spins are opposed in half of the Zn–Zn pairs at 4.92 Å and in all at 6.19 Å. The spins form alternating (111) layers, 3.8 Å apart.", "This is the lowest state found from seven collinear starts. The list's distances and energies, per Zn, are from rougher runs with fewer k-points, on the structure relaxed from parallel spins. With the full k-points, and relaxed only where that promised a gain, this state lies 2.5 meV per Zn below parallel spins. Relaxing this order promised next to no gain, so its structure is the one to which the parallel start relaxed. The list leaves out further states, from +0.4 up."]}}